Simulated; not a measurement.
{"formula": "AuRhTe2", "space_group": "R-3m", "property": "plasma frequency and Fermi velocity", "method": {"name": "r²SCAN+rVV10", "program": "The DFT code and BoltzTraP2 26.3.1", "known_error": "In our tests on 28 metals, its plasma frequencies missed the measured ones by 13% in the median and were mostly too high, most of all in the magnets Fe and FeSn, at 1.7 and 2.6 times the measured."}, "notes": ["BoltzTraP2 interpolated the bands from 540 irreducible k-points. The sums over the Fermi surface are at 300 K, without spin–orbit coupling. The plasma frequency is Drude's, unscreened. All electrons are taken to have one mean free path λ, which isn't calculated. Correlations that make electrons heavier are left out."], "caution": "Some of these results are doubtful; see the notes after them.", "structure": {"cell": {"a": 3.962, "c": 23.414}, "sites": [["Au", "3a", 0, 0, 0], ["Rh", "3b", 0, 0, 0.5], ["Te", "6c", 0, 0, 0.11]], "relaxed_in": "r²SCAN+rVV10", "starting_structure": "a calculated one from the Alexandria database"}, "values": {"plasma_frequency_eV": 1.4, "rms_fermi_velocity_1e5_m_per_s": 3.58, "resistivity_times_mean_free_path_1e-16_ohm_m2": 92.5, "lowest_plasma_frequency_eV": 1.29, "highest_plasma_frequency_eV": 1.6, "resistivity_times_mean_free_path_along_best_axis_1e-16_ohm_m2": 75.2, "resistivity_times_mean_free_path_along_worst_axis_1e-16_ohm_m2": 104}, "ground_state": {"method": "r²SCAN+rVV10", "program": "dft", "energy_above_hull_meV_per_atom": 136, "magnetic_order": "none"}, "notes_on_the_results": {"notes": ["The plasma frequency is 1.29 eV in the ab plane and 1.60 along c, with a root mean square of 1.40. On their own k-mesh, these sums have 0.16 states per eV and atom at the Fermi level.", "The resistivity times λ is 104 × 10⁻¹⁶ Ω m² in the ab plane and 75.2 along c, with a harmonic mean of 92.5.", "In this method it has few carriers, whose number rests on a slight overlap of the bands, so these figures are only rough.", "The remaining notes are on the crystal's structure and ground state.", "Spin–orbit coupling takes the ground state's density of states at the Fermi level from 0.15 to 0.19 per eV per atom."]}, "run_times": {"this_property": ["r²SCAN+rVV10 single point with band energies, 4 runs (4 atoms, 400 k-points): from 7 s (bands at 80 k-points) to 25 s (bands at 320 k-points) on 4 vCPUs, summing to 66 s.", "r²SCAN+rVV10 single point with band energies (4 atoms, 400 k-points, bands at 540 k-points): 8 s on 16 vCPUs (AMD EPYC).", "BoltzTraP2, band interpolation and Boltzmann transport, 3 runs (4 atoms, 3 bands): from 3 s (80 irreducible k-points) to 4 s (540 irreducible k-points) on 4 vCPUs (Intel Xeon), summing to 10 s.", "Together these used 7.2 vCPU-minutes."]}}